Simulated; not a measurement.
{"series": "Ions by the loss of Br from MBrI2, in the gas", "what_changes": "the central atom, M", "about": "These values are gathered from the members' own records, and the series may have further members that aren't given here. A pair of members is compared in the methods that have both. The methods disagree on it if two put it in opposite orders, each by more than any stated margin, and it's otherwise too close to tell if one is within that margin. Signs are counted likewise. A percentage is null where the mean size is within the margin. Agreement between methods doesn't show that they're right.", "quantities": [{"quantity": "the threshold at 0 K of dissociative attachment, with the electron on what is lost, in eV", "methods_and_checks": ["A threshold is the least energy that an electron has to bring for the parts at rest, with no barrier or resonance calculated, and a negative one means that the step gives out energy. Single points in PySCF, in a triple-zeta basis with diffuse functions (quadruple zeta for CCSD(T)), on ωB97X-D3(BJ) structures, with a shared spin–orbit shift and, unless the value is vertical, zero-point energy. A member may never have been made. Each ion has the lowest form that any start reached. Other isomers weren't searched for, and may lie lower. Thresholds of attachment aren't checked against measurements."], "members": [{"member": "e⁻ + BBrI2 → BI2 + Br⁻", "ωB97M-V": 0.96, "PBE0-D3(BJ)": 0.87, "r²SCAN-D4": 0.72, "B2GP-PLYP-D3(BJ)": 0.9, "CCSD(T)": 0.83}, {"member": "e⁻ + AlBrI2 → AlI2 + Br⁻", "ωB97M-V": 0.87, "PBE0-D3(BJ)": 0.76, "r²SCAN-D4": 0.73, "B2GP-PLYP-D3(BJ)": 0.83, "CCSD(T)": 0.86}, {"member": "e⁻ + CBrI2 → CI2 + Br⁻", "ωB97M-V": -0.78, "PBE0-D3(BJ)": -0.61, "r²SCAN-D4": -0.76, "B2GP-PLYP-D3(BJ)": -0.72, "CCSD(T)": -0.9}, {"member": "e⁻ + SiBrI2 → SiI2 + Br⁻", "ωB97M-V": -1.11, "PBE0-D3(BJ)": -0.81, "r²SCAN-D4": -0.77, "B2GP-PLYP-D3(BJ)": -0.92, "CCSD(T)": -1.06}, {"member": "e⁻ + GeBrI2 → GeI2 + Br⁻", "ωB97M-V": -1.66, "PBE0-D3(BJ)": -1.48, "r²SCAN-D4": -1.46, "B2GP-PLYP-D3(BJ)": -1.56, "CCSD(T)": -1.66}, {"member": "e⁻ + SnBrI2 → SnI2 + Br⁻", "ωB97M-V": -1.68, "PBE0-D3(BJ)": -1.57, "r²SCAN-D4": -1.54, "B2GP-PLYP-D3(BJ)": -1.68, "CCSD(T)": -1.72}], "agreement": {"margin": 0.05, "all methods": {"on_each_member's_sign": {"agree": 6, "disagree": 0}, "on_each_pair's_order": {"agree": 12, "disagree": 0, "too_close_to_tell": 3}}, "PBE0-D3(BJ) against ωB97M-V": {"on_each_member's_sign": {"agree": 6, "disagree": 0}, "on_each_pair's_order": {"agree": 14, "disagree": 0, "too_close_to_tell": 1}, "mean_difference": 0.0933, "mean_absolute_difference_as_percent_of_the_mean_size": 13.6, "mean_absolute_difference_in_changes_between_members_as_percent_of_their_mean_size": 13.8}, "r²SCAN-D4 against ωB97M-V": {"on_each_member's_sign": {"agree": 6, "disagree": 0}, "on_each_pair's_order": {"agree": 12, "disagree": 0, "too_close_to_tell": 3}, "mean_difference": 0.0533, "mean_absolute_difference_as_percent_of_the_mean_size": 15.3, "mean_absolute_difference_in_changes_between_members_as_percent_of_their_mean_size": 19.1}, "B2GP-PLYP-D3(BJ) against ωB97M-V": {"on_each_member's_sign": {"agree": 6, "disagree": 0}, "on_each_pair's_order": {"agree": 14, "disagree": 0, "too_close_to_tell": 1}, "mean_difference": 0.0417, "mean_absolute_difference_as_percent_of_the_mean_size": 6.4, "mean_absolute_difference_in_changes_between_members_as_percent_of_their_mean_size": 8.2}, "CCSD(T) against ωB97M-V": {"on_each_member's_sign": {"agree": 6, "disagree": 0}, "on_each_pair's_order": {"agree": 13, "disagree": 0, "too_close_to_tell": 2}, "mean_difference": -0.0417, "mean_absolute_difference_as_percent_of_the_mean_size": 5.0, "mean_absolute_difference_in_changes_between_members_as_percent_of_their_mean_size": 6.1}}}, {"quantity": "the threshold at 0 K of dissociative ionisation, in eV", "methods_and_checks": ["A threshold is the least energy that an electron has to bring for the parts at rest, with no barrier or resonance calculated, and a negative one means that the step gives out energy. Single points in PySCF, in a triple-zeta basis with diffuse functions (quadruple zeta for CCSD(T)), on ωB97X-D3(BJ) structures, with a shared spin–orbit shift and, unless the value is vertical, zero-point energy. A member may never have been made. Each ion has the lowest form that any start reached. Other isomers weren't searched for, and may lie lower. The check that follows covers only the members that are marked as within it. On 16 measured thresholds of dissociative ionisation (of halomethanes, three hydrides and three carbonyls), ωB97M-V is off by a mean of 0.25 eV (2.1%), which passes the limit of 3% that was set beforehand, as do its trends."], "members": [{"member": "e⁻ + BBrI2 → BI2⁺ + Br + 2 e⁻", "ωB97M-V": 10.93, "PBE0-D3(BJ)": 11.02, "r²SCAN-D4": 10.96, "B2GP-PLYP-D3(BJ)": 10.85, "CCSD(T)": 10.88}, {"member": "e⁻ + AlBrI2 → AlI2⁺ + Br + 2 e⁻", "ωB97M-V": 11.24, "PBE0-D3(BJ)": 11.3, "r²SCAN-D4": 11.35, "B2GP-PLYP-D3(BJ)": 11.19, "CCSD(T)": 11.27}, {"member": "e⁻ + CBrI2 → CI2⁺ + Br + 2 e⁻", "ωB97M-V": 10.64, "PBE0-D3(BJ)": 10.67, "r²SCAN-D4": 10.54, "B2GP-PLYP-D3(BJ)": 10.52, "CCSD(T)": 10.51}, {"member": "e⁻ + SiBrI2 → SiI2⁺ + Br + 2 e⁻", "ωB97M-V": 10.88, "PBE0-D3(BJ)": 11.02, "r²SCAN-D4": 11.02, "B2GP-PLYP-D3(BJ)": 10.89, "CCSD(T)": 10.88}, {"member": "e⁻ + GeBrI2 → GeI2⁺ (rearranged) + Br + 2 e⁻", "note": "GeI2⁺ has 1 new I–I contact at a bonding distance (3.13 Å). So this value isn't comparable with an intact ion's.", "ωB97M-V": 10.48, "PBE0-D3(BJ)": 10.6, "r²SCAN-D4": 10.71, "B2GP-PLYP-D3(BJ)": 10.52, "CCSD(T)": 10.53}, {"member": "e⁻ + SnBrI2 → SnI2⁺ (rearranged) + Br + 2 e⁻", "note": "SnI2⁺ has 1 new I–I contact at a bonding distance (3.15 Å). So this value isn't comparable with an intact ion's.", "ωB97M-V": 10.29, "PBE0-D3(BJ)": 10.32, "r²SCAN-D4": 10.44, "B2GP-PLYP-D3(BJ)": 10.21, "CCSD(T)": 10.29}], "agreement": {"margin": 0.05, "all methods": {"on_each_member's_sign": {"agree": 6, "disagree": 0}, "on_each_pair's_order": {"agree": 13, "disagree": 1, "too_close_to_tell": 1}}, "PBE0-D3(BJ) against ωB97M-V": {"on_each_member's_sign": {"agree": 6, "disagree": 0}, "on_each_pair's_order": {"agree": 14, "disagree": 0, "too_close_to_tell": 1}, "mean_difference": 0.0783, "mean_absolute_difference_as_percent_of_the_mean_size": 0.7, "mean_absolute_difference_in_changes_between_members_as_percent_of_their_mean_size": 13.4}, "r²SCAN-D4 against ωB97M-V": {"on_each_member's_sign": {"agree": 6, "disagree": 0}, "on_each_pair's_order": {"agree": 13, "disagree": 1, "too_close_to_tell": 1}, "mean_difference": 0.0933, "mean_absolute_difference_as_percent_of_the_mean_size": 1.2, "mean_absolute_difference_in_changes_between_members_as_percent_of_their_mean_size": 32.2}, "B2GP-PLYP-D3(BJ) against ωB97M-V": {"on_each_member's_sign": {"agree": 6, "disagree": 0}, "on_each_pair's_order": {"agree": 13, "disagree": 0, "too_close_to_tell": 2}, "mean_difference": -0.0467, "mean_absolute_difference_as_percent_of_the_mean_size": 0.6, "mean_absolute_difference_in_changes_between_members_as_percent_of_their_mean_size": 17.4}, "CCSD(T) against ωB97M-V": {"on_each_member's_sign": {"agree": 6, "disagree": 0}, "on_each_pair's_order": {"agree": 13, "disagree": 0, "too_close_to_tell": 2}, "mean_difference": -0.0167, "mean_absolute_difference_as_percent_of_the_mean_size": 0.4, "mean_absolute_difference_in_changes_between_members_as_percent_of_their_mean_size": 18.0}}}, {"quantity": "the threshold at 0 K of dissociative attachment, with the electron on what remains, in eV", "methods_and_checks": ["A threshold is the least energy that an electron has to bring for the parts at rest, with no barrier or resonance calculated, and a negative one means that the step gives out energy. Single points in PySCF, in a triple-zeta basis with diffuse functions (quadruple zeta for CCSD(T)), on ωB97X-D3(BJ) structures, with a shared spin–orbit shift and, unless the value is vertical, zero-point energy. A member may never have been made. Each ion has the lowest form that any start reached. Other isomers weren't searched for, and may lie lower. Thresholds of attachment aren't checked against measurements."], "members": [{"member": "e⁻ + BBrI2 → BI2⁻ + Br", "ωB97M-V": 2.23, "PBE0-D3(BJ)": 2.41, "r²SCAN-D4": 2.37, "B2GP-PLYP-D3(BJ)": 2.39, "CCSD(T)": 2.13}, {"member": "e⁻ + AlBrI2 → AlI2⁻ + Br", "ωB97M-V": 1.34, "PBE0-D3(BJ)": 1.48, "r²SCAN-D4": 1.65, "B2GP-PLYP-D3(BJ)": 1.52, "CCSD(T)": 1.46}, {"member": "e⁻ + CBrI2 → CI2⁻ + Br", "ωB97M-V": 0.24, "PBE0-D3(BJ)": 0.35, "r²SCAN-D4": 0.21, "B2GP-PLYP-D3(BJ)": 0.31, "CCSD(T)": 0.18}, {"member": "e⁻ + SiBrI2 → SiI2⁻ + Br", "ωB97M-V": 0.41, "PBE0-D3(BJ)": 0.59, "r²SCAN-D4": 0.65, "B2GP-PLYP-D3(BJ)": 0.57, "CCSD(T)": 0.41}, {"member": "e⁻ + GeBrI2 → GeI2⁻ + Br", "ωB97M-V": -0.33, "PBE0-D3(BJ)": -0.11, "r²SCAN-D4": -0.07, "B2GP-PLYP-D3(BJ)": -0.15, "CCSD(T)": -0.29}, {"member": "e⁻ + SnBrI2 → SnI2⁻ + Br", "ωB97M-V": -0.4, "PBE0-D3(BJ)": -0.21, "r²SCAN-D4": -0.16, "B2GP-PLYP-D3(BJ)": -0.29, "CCSD(T)": -0.37}], "agreement": {"margin": 0.05, "all methods": {"on_each_member's_sign": {"agree": 6, "disagree": 0}, "on_each_pair's_order": {"agree": 15, "disagree": 0}}, "PBE0-D3(BJ) against ωB97M-V": {"on_each_member's_sign": {"agree": 6, "disagree": 0}, "on_each_pair's_order": {"agree": 15, "disagree": 0}, "mean_difference": 0.17, "mean_absolute_difference_as_percent_of_the_mean_size": 20.6, "mean_absolute_difference_in_changes_between_members_as_percent_of_their_mean_size": 3.8}, "r²SCAN-D4 against ωB97M-V": {"on_each_member's_sign": {"agree": 6, "disagree": 0}, "on_each_pair's_order": {"agree": 15, "disagree": 0}, "mean_difference": 0.193, "mean_absolute_difference_as_percent_of_the_mean_size": 24.6, "mean_absolute_difference_in_changes_between_members_as_percent_of_their_mean_size": 11.2}, "B2GP-PLYP-D3(BJ) against ωB97M-V": {"on_each_member's_sign": {"agree": 6, "disagree": 0}, "on_each_pair's_order": {"agree": 15, "disagree": 0}, "mean_difference": 0.143, "mean_absolute_difference_as_percent_of_the_mean_size": 17.4, "mean_absolute_difference_in_changes_between_members_as_percent_of_their_mean_size": 4.1}, "CCSD(T) against ωB97M-V": {"on_each_member's_sign": {"agree": 6, "disagree": 0}, "on_each_pair's_order": {"agree": 15, "disagree": 0}, "mean_difference": 0.005, "mean_absolute_difference_as_percent_of_the_mean_size": 7.1, "mean_absolute_difference_in_changes_between_members_as_percent_of_their_mean_size": 7.8}}}]}